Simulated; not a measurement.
{"formula": "SrVH2O", "space_group": "I4/mcm", "property": "effective masses", "method": {"name": "r²SCAN without spin–orbit coupling or phonons, as the bare bands' conductivity masses, averaged over each edge's carriers at 300 K", "program": "The DFT code and BoltzTraP2 26.3.1", "known_error": "We have no test on magnets or on bands as narrow as its holes', whose masses depend strongly on the functional, and whose real carriers often hop as small polarons."}, "notes": ["A carrier's mass is the harmonic mean over directions.", "The distance to the next band is the least at one k-point, among the states within 0.1 eV of the edge.", "The moments are held in their order, which a real crystal may have lost at 300 K. Another order, even of nearly the same energy, can halve or double a heavy mass.", "Coordinates of k are in the reciprocal axes of the conventional cell.", "The remaining notes are on the crystal's structure and ground state.", "r²SCAN can choose the wrong magnetic order, or give one to a crystal that really has none."], "caution": "Some of these results are doubtful; see the notes after them.", "structure": {"cell": {"a": 5.207, "c": 8.353}, "sites": [["Sr", "4b", 0, 0.5, 0.25], ["V", "4c", 0, 0, 0], ["O", "4a", 0, 0, 0.25], ["H", "8h", 0.2385, 0.7385, 0]], "relaxed_in": "r²SCAN", "starting_structure": "a calculated one, made by putting other elements into a structure from the Materials Project or the Crystallography Open Database and relaxing it with the learned potential PET-OMat"}, "values": {"electron_mass_mₑ": 2.1, "electron_masses_by_direction_mₑ": {"in the ab plane": 1.9, "along c": 2.4}, "electron_density_of_states_mass_mₑ": 5.2, "effective_density_of_conduction_states_at_300_K_per_cm3": 3e+20, "conduction_bottom_at": "near k = (0.29, 0.05, 1)", "distance_to_the_next_conduction_band_of_its_spin_eV": 0.17, "hole_mass_mₑ": 7.3, "hole_masses_by_direction_mₑ": {"in the ab plane": 13, "along c": 3.9}, "hole_density_of_states_mass_mₑ": 30, "effective_density_of_valence_states_at_300_K_per_cm3": 4.2e+21, "valence_top_at": "near k = (0.47, 0.47, 0.28)", "distance_to_the_next_valence_band_of_its_spin_eV": 0.0}, "ground_state": {"method": "r²SCAN", "program": "dft", "energy_above_hull_meV_per_atom": 5, "magnetic_order": "antiferromagnetic"}, "notes_on_the_results": {"notes": ["The conduction band comes within 0.02 eV of its bottom at a point near k = (0.29, 0.06, 1) too.", "HSE06 puts the conduction bottom at zone-boundary point k = (0, 0, 1), so the electrons' masses may differ from these.", "HSE06 puts the valence top near k = (0, 0, 0.25), so the holes' masses may differ from these.", "The gap of these bands, 1.57 eV, is well under HSE06's, 2.87, but HSE06 can overstate the gaps of such compounds, so either may be the nearer.", "The remaining notes are on the crystal's structure and ground state.", "Without a U, the gap in r²SCAN of a compound with moments on an open d shell can be several times too narrow."]}, "run_times": {"this_property": ["r²SCAN single point with band energies, 6 runs (10 atoms, 7×7×7 k-mesh, spin-polarised): from 7 s (bands at 67 k-points) to 25 s (bands at 320 k-points) on 16 vCPUs, summing to 69 s.", "r²SCAN single point with band energies (10 atoms, 7×7×7 k-mesh, bands at 2 k-points, spin-polarised): 8 s on 4 vCPUs (AMD EPYC).", "BoltzTraP2, band interpolation and Boltzmann transport (10 atoms, 8 bands, 609 irreducible k-points): 34 s on 4 vCPUs (AMD EPYC).", "Together these used 21 vCPU-minutes."]}}